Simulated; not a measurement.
{"formula": "Hf2PdSb3", "space_group": "P-4m2", "property": "surface energy and work function", "of": {"face": "(1 0 0)", "termination": "half a plane of HfSb2, with HfPdSb at 1.97 Å beneath it as cut"}, "method": {"name": "r²SCAN on a slab", "program": "dft", "known_error": "In our r²SCAN tests, work functions were 0.2 eV too low on average and up to 0.7 (37 faces of 16 crystals), and five elements' mean surface energies within 21% of measurement; compounds' are untested."}, "notes": ["The surface stress is rough: in our test on one face of a metal, it went from 0.8 to 1.9 N/m with the mesh and the thickness.", "The cut leaves half of one plane on each side, and a face that ends in a whole plane can have very different values.", "The cut breaks 14.8 Hf–Sb (2.96 to 2.99 Å), 5.9 Pd–Sb (2.78 Å) and 3.0 Hf–Pd (2.99 Å) bonds per nm², for the two new faces together.", "The slab is bare and stoichiometric. A learned potential (PET-OMat) chose its cut and starting positions, from which r²SCAN relaxed it, with its middle held. A reconstruction may have been missed, and no other thickness was tried.", "The values leave out spin–orbit coupling."], "values": {"surface_energy_J_per_m2": 1.25, "work_function_eV": 4.5, "tensile_surface_stress_averaged_over_directions_N_per_m": 1.4, "outer_atoms_move_out_from_slab_middle_A": {"Sb": {"least": -0.11, "greatest": 0.2}, "Hf": -0.39}}, "structure": {"cell": {"a": 3.934, "c": 8.568}, "sites": [["Hf", "2g", 0, 0.5, 0.2622], ["Pd", "1a", 0, 0, 0], ["Sb", "1b", 0.5, 0.5, 0], ["Sb", "2g", 0, 0.5, 0.6209]], "relaxed_in": "r²SCAN", "starting_structure": "a calculated one from the Materials Project", "slab": {"atoms": 48, "thickness_A": 15.7, "surface_cell": {"a": 3.93, "b": 17.14, "gamma": 90.0}}}, "ground_state": {"method": "r²SCAN", "program": "dft", "energy_above_hull_meV_per_atom": 91, "magnetic_order": "none"}, "notes_on_the_results": {"notes": ["Another cut of this face gives 1.28 J/m², as the mean of its two sides."]}, "run_times": {"this_property": ["The learned potential PET-OMat, first guess at the structure, which DFT may not use (6 atoms): 11 s on 4 vCPUs (AMD EPYC).", "The learned potential PET-OMat, screening and relaxations of candidate slabs, 3 runs (at most 112 atoms): from 48 s (1 face) to 2.9 min (12 faces) on 16 vCPUs, summing to 4.5 min.", "r²SCAN relaxation in a fixed cell, 5 runs (cell with vacuum): from 71 s (24 atoms, 50 k-points, 6 steps) to 5.1 min (48 atoms, 20 k-points, 9 steps) on 16 vCPUs (AMD EPYC), summing to 13 min.", "r²SCAN single point, 6 runs: from 37 s (12 atoms, 952 k-points) to 2.8 min (48 atoms, 56 k-points, cell with vacuum) on 16 vCPUs (AMD EPYC), summing to 9.5 min.", "r²SCAN single point (6 atoms, 1,666 k-points): 65 s on 4 vCPUs (AMD EPYC).", "r²SCAN single point, 3 runs: from 79 s (6 atoms, 1,596 k-points) to 5.3 min (12 atoms, 784 k-points) on 4 vCPUs (AMD EPYC), summing to 8.0 min.", "Together these used 7.7 vCPU-hours.", "These runs were for 5 cuts of its faces together."]}}